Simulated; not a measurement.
{"formula": "SrAg5F8", "space_group": "I-4m2", "property": "band gap and magnetic moments under pressure", "method": {"name": "r²SCAN, from cells of slightly less and more volume with the shape and atoms relaxed, at 0 K", "program": "dft", "known_error": "In our tests of r²SCAN on nine mostly stiff crystals without moments, the gap's dE/d ln V was on average 1.0 eV from the measured one and its dE/dP 7 meV per GPa, though a soft crystal's error per GPa can be many times that, and those tests say nothing of a magnet's slopes."}, "notes": ["The remaining notes are on the crystal's structure and ground state.", "r²SCAN can choose the wrong magnetic order, or give one to a crystal that really has none."], "caution": "Some of these results are doubtful; see the notes after them.", "values": {"gap_slope_with_pressure_meV_per_GPa": -4.0, "gap_slope_with_log_volume_eV": 0.27, "least_direct_gap_slope_with_log_volume_eV": 0.16, "log_moment_slope_with_log_volume": -0.01, "hydrostatic_bulk_modulus_GPa": 68.0}, "structure": {"cell": {"a": 7.262, "c": 7.909}, "sites": [["Ag", "2a", 0, 0, 0], ["Ag", "8i", 0.2609, 0, 0.3591], ["Sr", "2c", 0, 0.5, 0.25], ["F", "8i", 0.1857, 0, 0.6694], ["F", "8i", 0.2999, 0, 0.0279]], "relaxed_in": "r²SCAN", "starting_structure": "a calculated one from the Alexandria database"}, "ground_state": {"method": "r²SCAN", "program": "dft", "energy_above_hull_meV_per_atom": 42, "band_gap_eV": 0.12, "magnetic_order": "antiferromagnetic"}, "notes_on_the_results": {"notes": ["With 1% less and more volume (steps of 0.01 in ln V), and the shape and atoms relaxed, in the same magnetic order, the pressure changes by +0.70 and −0.66 GPa, which is a bulk modulus of 68.0 GPa. Each 1% of volume changes a by 0.21% and c by 0.58%.", "The r²SCAN gap changes by −3 meV when squeezed and by +3 meV when stretched, so dE/d ln V is 0.27 eV and dE/dP is −4.0 meV per GPa.", "The least direct gap changes by −1 meV when squeezed and by +2 meV when stretched, so its dE/d ln V is 0.16 eV and its dE/dP is −2.4 meV per GPa.", "The integral of the spin density's size, which is 0.06 μB per atom, changes by +0.02% when squeezed and by −0.01% when stretched, so d ln m/d ln V is −0.01.", "Its elastic constants didn't settle whether the structure is mechanically stable, and these results are for it with its symmetry kept.", "A slope of under 1 eV in the volume is within the method's error, so even its sign is unsure.", "The remaining notes are on the crystal's structure and ground state.", "Another structure of this formula, one from Alexandria in space group I-4, lies 10 meV per atom below the crystal.", "Without a U, the gap in r²SCAN of a compound with moments on an open d shell can be several times too narrow."]}, "run_times": {"this_property": ["r²SCAN relaxation in a fixed cell, 6 runs (28 atoms, 96 k-points, spin-polarised): from 89 s (2 steps) to 3.0 min (4 steps) on 16 vCPUs (Intel Xeon), summing to 14 min.", "r²SCAN single point with band energies, 3 runs (28 atoms, 96 k-points, spin-polarised): from 78 s to 2.2 min (both of those: bands at 89 k-points) on 16 vCPUs (Intel Xeon), summing to 4.9 min.", "Together these used 5.1 vCPU-hours."]}}